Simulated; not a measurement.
{"formula": "Rb3Ce3YS8", "space_group": "R-3m", "property": "relaxed structure and formation energy", "method": {"name": "r²SCAN+rVV10", "program": "dft", "known_error": "On compounds with a large volume per atom in our tests, it missed measured formation enthalpies by 0.06 eV per atom and volumes by 1.7% on average. Its competing phases and elements may have used any of our builds. Put on one zero, their energies agreed within 0.13 meV per atom in nine of ten, but about one magnetic run in fifty ended in another state."}, "notes": ["A learned potential took the relaxation's first steps, and DFT finished it. No distortion of lower symmetry was looked for, except any that an order of spins or orbitals brings, so the crystal may be unstable against one.", "The hull is built from a list of measured and predicted phases of these elements, in the same method. Most of those were relaxed by a learned potential and then loosely by DFT, which in a few left the potential's cell as it was.", "In our tests the cohesive energies of 22 transition metals missed by 0.4 eV per atom on average, and a compound carries its elements' errors in proportion.", "The states at the Fermi level are averaged over about 0.1 eV.", "A label such as S1 counts that element's sites, in the structure's order.", "The formation energy is relative to bcc Rb, fcc Ce, hcp Y (ferromagnetic in r²SCAN+rVV10, unlike the real metal; the moments lower that metal by about 40 meV per Y atom) and orthorhombic S₈.", "Our list of phases has no other structure of this formula, so none was compared.", "r²SCAN leaves the 4f electron of trivalent Ce at the Fermi level, which can make an insulator a metal. A partly filled 4f shell has several states in r²SCAN, and a calculation can end in one that is up to 0.1 eV per atom above the lowest.", "r²SCAN+rVV10 can give a metal moments that are too large, or that the real one lacks, and can choose the wrong order.", "The moment on Ce is the spin alone, without the orbital moment, which opposes the spin and is usually larger."], "caution": "Some of these results are doubtful; see the notes after them.", "values": {"formation_energy_eV_per_atom": -2.119, "energy_above_hull_meV_per_atom": 18, "cohesive_energy_eV_per_atom": 5.09, "band_gap_eV": 0.0, "states_at_fermi_level_per_eV_per_atom": 0.92, "unenhanced_sommerfeld_coefficient_mJ_per_K2_per_mol_of_atoms": 2.17, "density_g_per_cm3": 3.74, "volume_Å3_per_atom": 30.23, "magnetic_order": "ferromagnetic", "kind_of_order_is_decided_in_this_method": false, "net_moment_μB_per_formula_unit": 2.0, "dimensions_of_bonding": 3, "is_polar": false, "nearest_neighbours_Å": {"Y–S": 2.76, "Ce–S": 2.81, "Rb–S": 3.33}, "neighbours": {"Rb": "6 S (2 at 3.33 and 4 at 3.36 Å) [RbS₆ octahedron, angles 74 to 106°]", "Ce": "6 S (4 at 2.81 and 2 at 2.82 Å) [CeS₆ octahedron, angles 84 to 96°]", "Y": "6 S at 2.76 Å [YS₆ octahedron, angles 85 to 95°]", "S1": "3 Ce at 2.82 Å and 3 Rb at 3.33 Å", "S2": "1 Y at 2.76 Å, 2 Ce at 2.81 Å and 2 Rb at 3.36 Å"}, "lowest_mixture_of_other_formulas": [{"formula": "RbCeS2", "space_group": "R-3m", "share_of_atoms": 0.495, "formation_energy_eV_per_atom": -2.128, "structure_is_from": "the Materials Project"}, {"formula": "RbYS2", "space_group": "R-3m", "share_of_atoms": 0.267, "formation_energy_eV_per_atom": -2.182, "structure_is_from": "the Materials Project"}, {"formula": "Ce3S5", "space_group": "Pnma", "share_of_atoms": 0.152, "formation_energy_eV_per_atom": -2.321, "structure_is_by_analogy": true}, {"formula": "RbCe2S6", "space_group": "Immm", "share_of_atoms": 0.086, "formation_energy_eV_per_atom": -1.725, "structure_is_by_analogy": true}], "energy_above_that_mixture_meV_per_atom": 18}, "structure": {"cell": {"a": 8.257, "c": 23.042}, "sites": [["Rb", "9d", 0.5, 0, 0.5], ["Ce", "9e", 0.5, 0, 0], ["Y", "3a", 0, 0, 0], ["S", "6c", 0, 0, 0.2677], ["S", "18h", 0.1641, 0.8359, 0.0633]], "relaxed_in": "r²SCAN+rVV10", "before_relaxation": {"source": "a calculated one from the Alexandria database", "space_group": "R-3m", "cell": {"a": 8.311, "c": 23.315}, "sites": [["Rb", "9d", 0.5, 0, 0.5], ["Ce", "9e", 0.5, 0, 0], ["Y", "3a", 0, 0, 0], ["S", "6c", 0, 0, 0.2687], ["S", "18h", 0.1644, 0.8356, 0.0622]]}}, "notes_on_the_results": {"notes": ["Through its 6 S, Ce shares edges with 4 Ce and 2 Y. Through its 6 S, Y shares edges with 6 Ce. That count leaves out Rb.", "The magnetic order is undecided, since the lowest states are too close to rank with confidence.", "The magnetic order is in doubt, since the runs that ranked the orders may have filled the orbitals differently.", "Any gap is under 0.05 eV. Its Fermi level lies less than 0.1 eV above a gap of about 1.3 eV, with 2 electrons between them for every 15 atoms, and less than 0.1 eV below a gap of about 0.7 eV, with 1 hole between them for every 15 atoms."]}, "run_times": {"relaxation_and_ground_state": ["The learned potential PET-MAD, first guess at the structure, which DFT may not use (15 atoms): 15 s on 4 vCPUs (Intel Xeon).", "r²SCAN+rVV10 single point (15 atoms, 25 k-points, spin-polarised): 46 s on 4 vCPUs (AMD EPYC).", "r²SCAN+rVV10 single point, 3 runs (spin-polarised): from 52 s (15 atoms, 100 k-points, light settings) to 20 min (30 atoms, 108 k-points) on 16 vCPUs (Intel Xeon), summing to 36 min.", "r²SCAN+rVV10 relaxation (15 atoms, 108 k-points, spin-polarised, 4 steps): 18 s on 16 vCPUs (Intel Xeon).", "r²SCAN+rVV10 single point (15 atoms, 100 k-points, light settings): 7 s on 4 vCPUs (AMD EPYC).", "r²SCAN+rVV10 single point, 7 runs (spin-polarised): from 21 s (15 atoms, 128 k-points, light settings) to 1.7 min (30 atoms, 64 k-points, light settings) on 16 vCPUs (Intel Xeon), summing to 4.8 min.", "r²SCAN+rVV10 single point with band energies, 2 runs (15 atoms, 6×6×6 k-mesh, spin-polarised): 26 s (bands at 65 k-points) and 44 s (bands at 32 k-points) on 16 vCPUs (Intel Xeon).", "Together these used 11 vCPU-hours."]}}